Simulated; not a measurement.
{"formula": "Cu2O", "space_group": "Pn-3m", "property": "a dopant's or impurity's charge states, levels and formation energy", "of": {"defect": "Sb on Cu's site"}, "series": ["Guests on Cu's site in Cu2O (Pn-3m)", "Sb on Cu's site in different crystals"], "results": {"r²SCAN": {"method": {"name": "r²SCAN supercell at one k-point, searched from several starting structures in PBEsol, corrected for its size, and set against HSE06's band edges, with the energies of the states that are stable or nearly so from a larger supercell of 120 atoms", "program": "VASP 6.6.1 for the supercells and the alignment of the band edges, and our DFT code for the host's permittivities, gap in HSE06 and competing phases, with our own scripts for the search, the relaxations and the size correction", "known_error": "As it's run here, against 16 measured levels of s and p elements on a site (12 in Si or Ge), this method was 0.09 eV off on average, or 7% of the gap (34% at worst), where guessing mid-gap is 31% off. That passed our mark. It gave no value for 2 more. The tests of the method as it's run here weren't blind: the calculation, and our rules for which values count, were refined after results on those cases had been seen, though nothing was fitted to them. Formation energies were checked only for 8 interstitial 3d metals in Si, and were 0.43 eV (16%) from measured ones on average, and mostly too low.", "formation_energies": "They are VASP's, all raised by 0.03 eV, which is our DFT code's difference from it on single points at a charge of +1, each with its own elements. That is because VASP's PAW files here are lighter."}, "values": {"host_band_gap_in_HSE06_eV": 2.03, "stable_charges": [2, 1, 0, -1, -2], "transition_levels": [{"charges": "+2/+1", "above_valence_band_eV": 0.55, "below_conduction_band_eV": 1.48}, {"charges": "+1/0", "above_valence_band_eV": 1.05, "below_conduction_band_eV": 0.99}, {"charges": "0/-1", "above_valence_band_eV": 1.75, "below_conduction_band_eV": 0.28}, {"charges": "-1/-2", "above_valence_band_eV": 1.93, "below_conduction_band_eV": 0.11}], "formation_energy_with_fermi_level_at_valence_band_top_eV": {"+2": -0.36, "+1": 0.19, "0": 1.24, "-1": 2.99, "-2": 4.92}, "formation_energy_with_fermi_level_in_mid_gap_eV": 1.21, "growth_for_these_energies": {"chemical_potentials_from_elements_at_0_K_eV": {"Sb": 0.0, "Cu": 0.0}}, "unpaired_electrons": {"+2": 0, "+1": 1, "0": 2, "-1": 1, "-2": 0}, "capture_of_a_carrier": {"charge_before": 0, "captures": "hole", "zero_phonon_line_eV": 1.05, "relaxation_energy_eV": 0.07, "mean_phonon_energy_meV": null, "huang_rhys_factor": null, "classical_barrier_to_nonradiative_capture_eV": null, "emission_peak_if_radiative_eV": 0.98, "emission_width_at_300_K_eV": 0.14}}, "bader_charges": {"method": "Bader's partition of r²SCAN's density in our DFT code, on VASP's structures and spins, in units of e. They are usually much smaller than formal charges.", "by_the_cell's_charge": {"+2": {"guest": 0.94, "atom_that_it_replaces": 0.57, "nearest_neighbours": [{"element": "O", "count": 2, "mean_charge": -1.18, "in_the_perfect_crystal": -1.15}]}, "+1": {"guest": 0.74, "atom_that_it_replaces": 0.57, "nearest_neighbours": [{"element": "O", "count": 2, "mean_charge": -1.18, "in_the_perfect_crystal": -1.15}]}, "0": {"guest": 0.51, "atom_that_it_replaces": 0.57, "nearest_neighbours": [{"element": "O", "count": 2, "mean_charge": -1.19, "in_the_perfect_crystal": -1.15}]}, "−1": {"guest": 0.3, "atom_that_it_replaces": 0.57, "nearest_neighbours": [{"element": "Cu", "count": 2, "mean_charge": 0.42, "in_the_perfect_crystal": 0.57}, {"element": "O", "count": 1, "mean_charge": -1.17, "in_the_perfect_crystal": -1.15}]}, "−2": {"guest": 0.15, "atom_that_it_replaces": 0.57, "nearest_neighbours": [{"element": "Cu", "count": 3, "mean_charge": 0.41, "in_the_perfect_crystal": 0.58}, {"element": "O", "count": 1, "mean_charge": -1.17, "in_the_perfect_crystal": -1.15}]}}}, "second_code": {"method": "Our DFT code repeated the stable states in r²SCAN as single points on VASP's structures and spins, with its own PAW files and its own energies of the elements. It then searched each for a lower electronic state, with the spin free and the atoms held. The structures, the band edges, any change in a larger supercell and any hydrogen-like estimate are taken from the first calculation, so those aren't checked.", "levels_above_valence_band": {"(+2/+1)": {"VASP_eV": 0.55, "dft_eV": 0.57, "difference_as_percent_of_the_gap": 0.7}, "(+1/0)": {"VASP_eV": 1.05, "dft_eV": 1.03, "difference_as_percent_of_the_gap": -0.9}, "(0/−1)": {"VASP_eV": 1.75, "dft_eV": 1.86, "difference_as_percent_of_the_gap": 5.3}, "(−1/−2)": {"VASP_eV": 1.93, "dft_eV": 1.91, "difference_as_percent_of_the_gap": -1.0}}, "formation_energy_from_the_elements_in_mid_gap": {"VASP_eV": 1.18, "dft_eV": 1.21, "difference_as_percent": 2.5}, "search_by_charge": {"+2": "It found no state more than 0.05 eV lower.", "+1": "It found no state more than 0.05 eV lower.", "0": "It found no state more than 0.05 eV lower.", "−1": "It found no state more than 0.05 eV lower.", "−2": "It found no state more than 0.05 eV lower."}}, "g0w0": {"method": "Our DFT code ran G₀W₀ from r²SCAN, without spin–orbit coupling, on the host's own cell, with a k-mesh of 4×4×4, and on the defect's closed shells, with the supercell's 54 sites and one k-point. A closed shell's quasiparticle gives the level with the atoms held, and our own code corrects that for the cell's size, taking its charge as a point. VASP's energy of the relaxation that follows is added where an electron leaves, and subtracted where one arrives. A level that takes several electrons at once is the mean of its steps. These levels weren't converged in the cell's size or checked against measurements, and a d or f level can depend strongly on the functional from which G₀W₀ starts.", "host's_gap_eV": 1.7, "levels": {"(+2/+1)": {"r²SCAN's_level_as_percent_of_HSE06's_gap": 27, "G₀W₀'s_level_above_its_valence_band_eV": -0.01, "as_percent_of_its_gap": 0, "steps": [{"from_charge": 2, "to_charge": 1, "G₀W₀'s_level_with_the_atoms_held_eV": 0.09, "r²SCAN's_relaxation_energy_eV": 0.06, "change_in_a_larger_supercell_eV": -0.04}]}, "(−1/−2)": {"r²SCAN's_level_as_percent_of_HSE06's_gap": 95, "G₀W₀'s_level_above_its_valence_band_eV": 1.67, "as_percent_of_its_gap": 98, "steps": [{"from_charge": -2, "to_charge": -1, "G₀W₀'s_level_with_the_atoms_held_eV": 1.62, "r²SCAN's_relaxation_energy_eV": 0.11, "change_in_a_larger_supercell_eV": -0.06}]}}}}, "HSE06": {"method": {"name": "HSE06 supercell at one k-point, with the atoms relaxed from where r²SCAN left them after a search in PBEsol, and corrected for its size, with r²SCAN's changes of energy in a larger supercell of 120 atoms", "program": "Our DFT code, after the semilocal runs in VASP 6.6.1, with our own scripts for the search, the relaxations and the size correction", "known_error": "As it's run here, against 18 measured levels of s and p elements on a site (13 in Si or Ge), this method was 0.08 eV off on average, or 9% of the gap (36% at worst), and mostly too high, where guessing mid-gap is 32% off. That passed our mark. The tests of the method as it's run here weren't blind: the calculation, and our rules for which values count, were refined after results on those cases had been seen, though nothing was fitted to them."}, "values": {"host_band_gap_eV": 2.03, "stable_charges": [2, 1, 0, -1, -2], "transition_levels": [{"charges": "+2/+1", "above_valence_band_eV": 0.07, "below_conduction_band_eV": 1.97}, {"charges": "+1/0", "above_valence_band_eV": 0.62, "below_conduction_band_eV": 1.41}, {"charges": "0/-1", "above_valence_band_eV": 1.75, "below_conduction_band_eV": 0.28}, {"charges": "-1/-2", "above_valence_band_eV": 2.01, "below_conduction_band_eV": 0.02}]}}, "DD-RSH-CAM": {"method": {"name": "DD-RSH-CAM supercell at one k-point, with the atoms relaxed from where r²SCAN left them after a search in PBEsol, and also from where the other hybrid did, and corrected for its size, with r²SCAN's changes of energy in a larger supercell of 120 atoms", "program": "Our DFT code, after the semilocal runs in VASP 6.6.1, with our own scripts for the search, the relaxations and the size correction", "known_error": "As it's run here, against 16 measured levels of s and p elements on a site (13 in Si or Ge), this method was 0.10 eV off on average, or 10% of the gap (42% at worst), and mostly too high, where guessing mid-gap is 31% off. That passed our mark. It gave no value for 2 more. The tests of the method as it's run here weren't blind: the calculation, and our rules for which values count, were refined after results on those cases had been seen, though nothing was fitted to them."}, "values": {"host_band_gap_eV": 2.34, "stable_charges": null, "transition_levels": [{"charges": "+1/0", "above_valence_band_eV": null, "below_conduction_band_eV": null}]}}}, "formation_energy_from_the_elements_in_mid_gap": {"about": "The guest comes from its element at 0 K, and any atom that it replaces returns to its own, so no compound limits their chemical potentials. The Fermi level is in the middle of HSE06's gap, and each method has its own lowest charge there. The elements have r²SCAN's structures and magnetic orders in each method, but for weak moments and moves worth under 0.05 eV, and any change that r²SCAN found in a larger supercell is added in each. Unless it's noted otherwise, the r²SCAN and rev-vdW-DF2 values are VASP's, shifted by our DFT code's difference from it on single points in r²SCAN. The HSE06 value comes from the same code and supercells as its levels, with no dispersion forces. The rev-vdW-DF2 value comes from single points in VASP on r²SCAN's structures and spins, at each charge within 0.5 eV of the lowest in r²SCAN. HSE06's and rev-vdW-DF2's formation energies haven't been checked against measurements. The charge in mid-gap is +1 in r²SCAN, 0 in HSE06, +1 in rev-vdW-DF2.", "r²SCAN": {"program": "VASP, shifted towards our DFT code", "charge": 1, "energy_eV": 1.21}, "HSE06": {"program": "our DFT code", "charge": 0, "energy_eV": 1.74, "by_charge_with_fermi_level_at_valence_band_top_eV": {"+2": 1.05, "+1": 1.12, "0": 1.74, "−1": 3.49, "−2": 5.5}}, "rev-vdW-DF2": {"program": "VASP, shifted towards our DFT code", "charge": 1, "energy_eV": 1.26}, "agreement": {"on_the_sign": "they agree", "spread_eV": 0.53, "spread_as_percent_of_the_mean_size": 38}}, "explaining_quantities": {"about": "These are for the first supercell, and the charges that came out stable, except those whose energy is only an estimate. Each functional relaxes from the last one's structure, and stops once it's predicted to gain under 8 meV more (16 in r²SCAN, after its first step), so distances may be a few hundredths of an Å off its own minimum, or still the last one's. One k-point can split bonds that should be equal, by as much as 6% for a soft centre in a narrow gap, and so a splitting of that size doesn't show a real distortion. A guest's move off its site may be false too. Orbitals are Kohn–Sham ones at the supercell's one k-point, which misses the band edges, and count from that functional's own valence-band top with no correction for the cell's charge, so they aren't transition levels. The nearest atoms needn't all be bonded.", "host_band_edges_on_r²SCAN's_structure_with_the_mean_potentials_aligned": {"r²SCAN": {"valence_band_top_eV": 0.0, "conduction_band_bottom_eV": 0.79}, "HSE06": {"valence_band_top_eV": -0.82, "conduction_band_bottom_eV": 1.21}}, "host_static_permittivity_in_r²SCAN_principal_values": [9.2, 9.2, 9.2], "r²SCAN": {"moments_and_shares": "within VASP's atomic spheres", "nearest_atoms_of_the_replaced_atom_Å": {"O": [1.84, 1.84]}, "by_charge": {"+2": {"nearest_atoms_Å": {"O": [2.17, 2.17]}, "guest_off_its_site_Å": 0.01, "largest_move_of_a_host_atom_Å": 0.34, "the_cell's_moment_μB": 0, "highest_filled_orbital": {"eV": -0.17, "percent_on_the_guest": 0}, "lowest_empty_orbital": {"eV": 0.33, "percent_on_the_guest": 16}}, "+1": {"nearest_atoms_Å": {"O": [2.19, 2.2]}, "guest_off_its_site_Å": 0.01, "largest_move_of_a_host_atom_Å": 0.36, "the_cell's_moment_μB": 1, "moment_on_the_guest_μB": 0.18, "highest_filled_orbital": {"eV": 0.32, "percent_on_the_guest": 16}, "lowest_empty_orbital": {"eV": 0.45, "percent_on_the_guest": 17}}, "0": {"nearest_atoms_Å": {"O": [2.23, 2.23]}, "guest_off_its_site_Å": 0.0, "largest_move_of_a_host_atom_Å": 0.4, "the_cell's_moment_μB": 2, "moment_on_the_guest_μB": 0.34, "highest_filled_orbital": {"eV": 0.43, "percent_on_the_guest": 16}, "lowest_empty_orbital": {"eV": 0.92, "percent_on_the_guest": 18}}, "-1": {"nearest_atoms_Å": {"O": [2.25], "Cu": [2.45, 2.55, 2.76]}, "guest_off_its_site_Å": 0.49, "largest_move_of_a_host_atom_Å": 1.46, "the_cell's_moment_μB": 1, "moment_on_the_guest_μB": 0.1, "highest_filled_orbital": {"eV": 0.3, "percent_on_the_guest": 9}, "lowest_empty_orbital": {"eV": 0.61}}, "-2": {"nearest_atoms_Å": {"O": [2.29], "Cu": [2.48, 2.49, 2.71]}, "guest_off_its_site_Å": 0.52, "largest_move_of_a_host_atom_Å": 1.54, "the_cell's_moment_μB": 0, "highest_filled_orbital": {"eV": 0.59, "percent_on_the_guest": 9}, "lowest_empty_orbital": {"eV": 1.22, "percent_on_the_guest": 2}}}}, "HSE06": {"moments_and_shares": "Hirshfeld's and Voronoi's, in our DFT code", "nearest_atoms_of_the_replaced_atom_Å": {"O": [1.84, 1.84]}, "by_charge": {"+2": {"nearest_atoms_Å": {"O": [2.13, 2.13]}, "guest_off_its_site_Å": 0.01, "largest_move_of_a_host_atom_Å": 0.3, "the_cell's_moment_μB": 0, "highest_filled_orbital": {"eV": -0.19, "percent_on_the_guest": 0}, "lowest_empty_orbital": {"eV": 0.98, "percent_on_the_guest": 27}}, "+1": {"nearest_atoms_Å": {"O": [2.17, 2.18]}, "guest_off_its_site_Å": 0.01, "largest_move_of_a_host_atom_Å": 0.34, "the_cell's_moment_μB": 1, "moment_on_the_guest_μB": 0.32, "highest_filled_orbital": {"eV": 0.44, "percent_on_the_guest": 26}, "lowest_empty_orbital": {"eV": 1.17, "percent_on_the_guest": 28}}, "0": {"nearest_atoms_Å": {"O": [2.23, 2.23]}, "guest_off_its_site_Å": 0.0, "largest_move_of_a_host_atom_Å": 0.39, "the_cell's_moment_μB": 2, "moment_on_the_guest_μB": 0.64, "highest_filled_orbital": {"eV": 0.58, "percent_on_the_guest": 27}, "lowest_empty_orbital": {"eV": 1.84, "percent_on_the_guest": 27}}, "-1": {"nearest_atoms_Å": {"O": [2.27, 2.27], "Cu": [2.48, 2.81]}, "guest_off_its_site_Å": 0.14, "largest_move_of_a_host_atom_Å": 0.66, "the_cell's_moment_μB": 1, "moment_on_the_guest_μB": 0.33, "highest_filled_orbital": {"eV": 0.92, "percent_on_the_guest": 19}, "lowest_empty_orbital": {"eV": 1.94, "percent_on_the_guest": 27}}, "-2": {"nearest_atoms_Å": {"O": [2.24, 2.75], "Cu": [2.5, 2.52, 2.78]}, "guest_off_its_site_Å": 0.45, "largest_move_of_a_host_atom_Å": 1.36, "the_cell's_moment_μB": 0, "highest_filled_orbital": {"eV": 0.87, "percent_on_the_guest": 18}, "lowest_empty_orbital": {"eV": 2.5, "percent_on_the_guest": 3}}}}, "DD-RSH-CAM": {"moments_and_shares": "Hirshfeld's and Voronoi's, in our DFT code", "nearest_atoms_of_the_replaced_atom_Å": {"O": [1.84, 1.84]}, "by_charge": {"+1": {"is_settled": false, "nearest_atoms_Å": {"O": [2.21, 2.21]}, "guest_off_its_site_Å": 0.01, "largest_move_of_a_host_atom_Å": 0.37, "the_cell's_moment_μB": 1, "moment_on_the_guest_μB": 0.25, "highest_filled_orbital": {"eV": 1.09, "percent_on_the_guest": 5}, "lowest_empty_orbital": {"eV": 2.64, "percent_on_the_guest": 17}}, "0": {"is_settled": false, "nearest_atoms_Å": {"O": [2.24, 2.24]}, "guest_off_its_site_Å": 0.0, "largest_move_of_a_host_atom_Å": 0.41, "the_cell's_moment_μB": 2, "moment_on_the_guest_μB": 0.44, "highest_filled_orbital": {"eV": 1.02, "percent_on_the_guest": 6}, "lowest_empty_orbital": {"eV": 2.89, "percent_on_the_guest": 21}}}}}, "structure": {"host": {"relaxed_in": "r²SCAN", "relaxed_by": "our DFT code", "origin_choice": 2, "cell": {"a": 4.247}, "sites": [["Cu", "4b", 0, 0, 0], ["O", "2a", 0.25, 0.25, 0.25]], "starting_structure": "a measured one from the Crystallography Open Database"}, "defect_in_r²SCAN": {"supercell_vectors_Å": [[0.0, -4.247, -8.493], [-8.493, 0.0, 4.247], [-4.247, 8.493, 0.0]], "the_16_nearest_atoms_from_the_guest_by_charge_Å": {"+2": [["O", -1.26, -1.24, -1.25], ["O", 1.24, 1.25, 1.27], ["Cu", -0.02, 2.06, -2.06], ["Cu", 0.01, -2.08, 2.04], ["Cu", -2.1, 2.05, 0.02], ["Cu", 2.1, -2.05, -0.03], ["Cu", 2.07, -0.01, -2.08], ["Cu", -2.08, 0.0, 2.08], ["Cu", 2.28, 2.25, 0.13], ["Cu", -0.13, -2.29, -2.24], ["Cu", 0.1, 2.29, 2.25], ["Cu", -2.31, -2.24, -0.12], ["Cu", 2.28, 0.12, 2.28], ["Cu", -2.32, -0.13, -2.26], ["O", 0.98, 0.99, -3.16], ["O", 1.03, -3.16, 0.96]], "+1": [["O", -1.27, -1.26, -1.28], ["O", 1.26, 1.26, 1.29], ["Cu", -0.03, 2.06, -2.05], ["Cu", 0.01, -2.08, 2.04], ["Cu", 2.07, -0.01, -2.09], ["Cu", -2.08, 0.0, 2.08], ["Cu", 2.11, -2.08, -0.04], ["Cu", -2.12, 2.07, 0.03], ["Cu", 2.28, 2.25, 0.13], ["Cu", -2.3, -2.24, -0.13], ["Cu", 0.1, 2.29, 2.26], ["Cu", -0.12, -2.29, -2.26], ["Cu", 2.29, 0.11, 2.27], ["Cu", -2.32, -0.13, -2.26], ["O", 0.98, 1.0, -3.17], ["O", -1.0, -1.03, 3.16]], "0": [["O", -1.29, -1.29, -1.28], ["O", 1.29, 1.29, 1.28], ["Cu", -0.02, 2.08, -2.06], ["Cu", 0.02, -2.09, 2.06], ["Cu", -2.06, 0.0, 2.09], ["Cu", 2.07, -2.09, -0.02], ["Cu", 2.07, 0.0, -2.1], ["Cu", -2.08, 2.09, 0.02], ["Cu", 0.12, 2.28, 2.27], ["Cu", -0.13, -2.28, -2.28], ["Cu", 2.3, 0.13, 2.26], ["Cu", -2.31, -0.13, -2.26], ["Cu", 2.3, 2.27, 0.12], ["Cu", -2.31, -2.27, -0.12], ["O", 3.18, -1.04, -1.06], ["O", -3.19, 1.03, 1.06]], "-1": [["O", -1.46, -1.26, -1.17], ["Cu", -0.06, -1.71, 1.74], ["Cu", -0.81, 1.66, 1.76], ["Cu", 1.86, 1.97, 0.48], ["O", 1.11, 1.57, 2.12], ["Cu", 1.78, -0.44, -2.21], ["Cu", 1.9, -0.1, 2.3], ["Cu", -0.46, 1.83, -2.39], ["Cu", 1.73, -2.59, -0.01], ["Cu", -2.51, 1.88, -0.05], ["Cu", -0.45, -2.36, -2.27], ["Cu", -2.44, -0.39, 2.21], ["O", 2.84, -1.54, -1.11], ["Cu", -2.53, -0.29, -2.32], ["O", 0.77, 0.74, -3.29], ["Cu", -2.48, -2.42, -0.15]], "-2": [["O", -1.43, -1.33, -1.19], ["Cu", -0.01, -1.77, 1.73], ["Cu", -0.78, 1.56, 1.78], ["Cu", 1.87, 1.9, 0.47], ["Cu", 1.78, -0.49, -2.21], ["O", 1.2, 1.54, 2.15], ["Cu", 1.93, -0.16, 2.27], ["Cu", -0.45, 1.77, -2.39], ["Cu", -2.47, 1.82, -0.04], ["Cu", 1.74, -2.67, -0.02], ["Cu", -0.42, -2.41, -2.31], ["Cu", -2.46, -0.46, 2.25], ["Cu", -2.5, -0.35, -2.33], ["O", 2.84, -1.62, -1.12], ["O", 0.79, 0.7, -3.31], ["Cu", -2.46, -2.49, -0.19]]}}}, "notes": {"on all the methods": ["Charges from +4 to −2 were calculated, in a supercell of 54 atoms whose images lie 9.5 Å apart. There, at one mean-value k-point, away from Γ, VASP relaxed 58 defect structures with PBEsol, and then, with r²SCAN, the best at each charge that the defect held. A relaxation stops, often at its first step in the second functional, once it is predicted to gain under 4 meV more in the first or 8 meV in the second (16 after its first step), and that gain is counted. One that runs out of steps may have up to 50 meV left. The size correction (after Kumagai and Oba) uses a static permittivity of 9.2. Of the structures in PBEsol, 28 began from random distortions, at charges of +2, +1, 0, −1 and −2. Where PBEsol left other forms near the best there, the lowest few were relaxed in r²SCAN too. Last, six in PBEsol began from the best structure of a nearby charge. That stage found no clearly lower state that is counted. Since the first supercell's size can decide between close structures, two more of them, at a charge of −1, were relaxed in r²SCAN in a larger one too. No clearly lower state came of that.", "Only the nearest neighbours are listed, so longer bonds may be left out.", "Every value leaves out spin–orbit coupling, which in r²SCAN narrows the host's gap by 0.09 eV (11%).", "The host was relaxed with its symmetry kept. On a coarser k-mesh that both codes took, VASP's gap with the supercell's PAW files differs from our DFT code's in HSE06 by +0.007 eV (+0.4%), and in DD-RSH-CAM by +0.018 eV (+0.8%).", "DD-RSH-CAM's share of exact exchange comes from the electronic permittivity in r²SCAN, and wasn't made self-consistent. Fitted to the screening in the random-phase approximation on r²SCAN's bands, its inverse range is 1.37 Å⁻¹.", "The search can still miss a lower structure. In 91 settled defects of a random sample, twelve further random starting structures at each charge that they held lowered the least energy at some Fermi level by over 0.1 eV in 11, in r²SCAN's first supercell. The median of those falls was 0.4 eV (17% of the gap), and the largest 1.9 eV. Counting unstable charges too, 27 of 424 states fell by over 0.1 eV. This record's values include no such further random structures.", "To scale any error here, 0.1 eV is 4.9% of this crystal's gap in HSE06. The tests and other runs of ours that the methods' notes cite mostly used earlier builds of the programs."], "on r²SCAN": ["Aligned by the mean electrostatic potential, HSE06's valence-band top lies 0.82 eV below r²SCAN's, and its conduction-band bottom 0.42 eV above r²SCAN's, whose gap is 0.79 eV with the supercell's settings. Unless it is said below, a deep level stays put while those edges move, so its depth changes by that edge's shift.", "With r²SCAN, VASP also relaxed the states that are stable or nearly so in a larger supercell, of 120 atoms whose images lie 12.7 Å apart, and corrected them likewise. That changed their energies by +0.06 eV at +2, +0.02 eV at +1, −0.02 eV at 0, +0.07 eV at −1 and +0.01 eV at −2. The results include those changes, while the structures and the relaxation that follows a capture are the first cell's. Any other charge takes the change of the nearest one that was repeated. Counting from the valence-band top, the first cell alone gave (+2/+1) at 0.59 eV; (+1/0) at 1.08 eV; (0/−1) at 1.66 eV; (−1/−2) at 1.99 eV.", "At a charge of +2, it has 2 O at 2.17 Å, where Cu had 2 O at 1.84 Å. At a charge of +1, with one unpaired electron and 50% of the atoms' spin on one Sb and two Cu, it has 2 O at 2.20 Å, where Cu had 2 O at 1.84 Å. At a charge of 0, with two unpaired electrons, it has 2 O at 2.23 Å, where Cu had 2 O at 1.84 Å. At a charge of −1, with one unpaired electron and 58% of the atoms' spin on four Cu and one Sb, it has 1 O at 2.25 Å and 2 Cu at 2.45 to 2.55 Å, where Cu had 2 O at 1.84 Å (of which 1 O is now 2.86 Å away), and lies 0.5 Å off the site, and one O atom has moved 1.5 Å away from the defect's site. At a charge of −2, it has 1 O at 2.29 Å and 3 Cu at 2.48 to 2.71 Å, where Cu had 2 O at 1.84 Å (of which 1 O is now 2.90 Å away), and lies 0.5 Å off the site, and one O atom has moved 1.5 Å away from the defect's site.", "At a charge of 0 the defect can capture a hole from the valence-band top, which frees 1.05 eV. The atoms then move, by 2.1 amu^½ Å in mass-weighted distance, and give 0.07 eV to phonons, so the emission peaks at 0.98 eV. They relax too little within the cell for the phonons' energy to be told from noise, but by a classical estimate the band is 0.14 eV wide at half its height at 300 K. As it came, that energy is 40 meV, for a Huang–Rhys factor of 1.7, which is only for information. The two states' parabolas cross 3.6 eV up, which is the classical barrier to capture without light. Any error in HSE06's gap passes into these energies. With so little relaxation the barrier can't be told from noise either. In our tests of an earlier version of this method in GaN, emission peaks were 0.15 to 0.9 eV too low, or 4 to 26% of its gap.", "That near the conduction-band bottom, and at so high a charge, (−1/−2) may not lie in the gap at all, given the error of the correction for the cell's size.", "The supercell's shape and volume were held, and the strain around this Sb reaches its images, so the formation energies may be too high or too low.", "The level (+2/+1) lies inside r²SCAN's own valence band, and would leave the gap if it moved with that edge to HSE06's. The level (0/−1) lies inside r²SCAN's own conduction band, and would leave the gap if it moved with that edge to HSE06's. The level (−1/−2) lies inside r²SCAN's own conduction band, and would leave the gap if it moved with that edge to HSE06's. The charge −1 is stable by only 0.09 eV, which is within this method's error, so it may not be stable at all.", "The formation energies count from the elements at 0 K, and not from a real growth, since a compound that limits that is held out so that predictions can be checked on it. So they don't tell how readily the defect forms, and may be below zero."], "on HSE06": ["Our DFT code then relaxed the perfect cell and five of the defect's structures in HSE06, on the same lattice. The perfect cell's atoms moved by up to 0.01 Å, which gained 0.01 eV, and the defect's structures were given the same moves beforehand. The valence-band top is the perfect cell's highest level, moved by HSE06's step from its k-point to the true top, and the gap of 2.0 eV is HSE06's by our DFT code.", "At each structure's end our DFT code searched for a lower electronic state, with the net spin free. The atoms were held in that search, so it can miss a state that is lower only once they have moved. For the states that count it found none more than 0.03 eV lower.", "With r²SCAN, VASP also relaxed the states that are stable or nearly so in a larger supercell, of 120 atoms whose images lie 12.7 Å apart, and corrected them likewise. That changed their energies by +0.06 eV at +2, +0.02 eV at +1, −0.02 eV at 0, +0.07 eV at −1 and +0.01 eV at −2. HSE06 wasn't run in that cell, and its energies at those charges are given the same changes. Any other charge takes the change of the nearest one that was repeated.", "Counting from the valence-band top, the study from r²SCAN's energies, in the same gap, has (+2/+1) at 0.55 eV; (+1/0) at 1.05 eV; (0/−1) at 1.75 eV; (−1/−2) at 1.93 eV.", "At a charge of +2, it has 2 O at 2.13 Å, where Cu had 2 O at 1.84 Å. At a charge of +1, with one unpaired electron and 52% of the atoms' spin on one Sb and two Cu, it has 2 O at 2.17 Å, where Cu had 2 O at 1.84 Å. At a charge of 0, with two unpaired electrons and 31% of the atoms' spin on one Sb, it has 2 O at 2.23 Å, where Cu had 2 O at 1.84 Å. At a charge of −1, with one unpaired electron and 59% of the atoms' spin on one Sb and two Cu, it has 2 O at 2.27 Å and 1 Cu at 2.48 Å, where Cu had 2 O at 1.84 Å. At a charge of −2, it has 1 O at 2.24 Å and 2 Cu at 2.51 Å, where Cu had 2 O at 1.84 Å (of which 1 O is now 2.75 Å away), and lies 0.5 Å off the site, and one O atom has moved 1.4 Å away from the defect's site.", "The defect's own relaxation in HSE06 gained 0.04 eV at +2, 0.03 eV at +1, 0.03 eV at 0, 0.53 eV at −1 and 0.19 eV at −2.", "The atoms then move, by 2.0 amu^½ Å in mass-weighted distance, and give 0.11 eV to phonons, so the emission peaks at 1.30 eV. Of that relaxation, 0.02 eV is the correction for the cell's size, mostly for the ions' polarisation beyond it. The motion and its forces are only those within the cell. By the forces that set off that motion, the phonons' mean energy is 52 meV. That makes the band 0.18 eV wide at half its height in the cold, and 0.21 eV at 300 K. The two states' parabolas cross 3.7 eV up, which is the classical barrier to capture without light. Any error in HSE06's gap passes into these energies. Stiff modes rule the phonons' mean energy, and far softer ones the atoms' motion, so that Huang–Rhys factor can't be trusted. This hybrid's light, as it's calculated here, wasn't checked against measurement.", "That near the valence-band top, and at so high a charge, (+2/+1) may not lie in the gap at all, given the error of the correction for the cell's size. That near the conduction-band bottom, and at so high a charge, (−1/−2) may not lie in the gap at all, given the error of the correction for the cell's size."], "on DD-RSH-CAM": ["Our DFT code then relaxed the perfect cell and six of the defect's structures in DD-RSH-CAM, on the same lattice. The perfect cell's atoms moved by up to 0.01 Å, which gained 0.01 eV, and the defect's structures were given the same moves beforehand. The valence-band top is the perfect cell's highest level, moved by DD-RSH-CAM's step from its k-point to the true top, and the gap of 2.3 eV is DD-RSH-CAM's by our DFT code. DD-RSH-CAM's share of exact exchange falls from 100% at short range to 12% at long range, which is the inverse of the crystal's electronic permittivity, and is half way between at 0.3 Å. In our tests DD-RSH-CAM gives Cu₂O its measured gap, but makes those of CuCl, CuBr and CuI 0.5 to 0.8 eV too wide.", "At each structure's end our DFT code searched for a lower electronic state, with the net spin held, since that search didn't finish in the perfect cell. The atoms were held in that search, so it can miss a state that is lower only once they have moved. For the states that count it found none more than 0.03 eV lower.", "At a charge of −2 the defect was also relaxed from the structure and spin that it has in HSE06, which gave no clearly lower state that it holds tightly.", "With r²SCAN, VASP also relaxed the states that are stable or nearly so in a larger supercell, of 120 atoms whose images lie 12.7 Å apart, and corrected them likewise. That changed their energies by +0.06 eV at +2, +0.02 eV at +1, −0.02 eV at 0, +0.07 eV at −1 and +0.01 eV at −2. DD-RSH-CAM wasn't run in that cell, and its energies at those charges are given the same changes. Any other charge takes the change of the nearest one that was repeated.", "As the Fermi level rises through the gap, the defect's charge seems to go from +1 to 0. (+1/0) isn't settled, and came out 1.61 eV above the valence-band top and 0.73 eV below the conduction-band bottom. No negative state was found to be stable in the gap (though the crossing (0/−1) lies only 0.29 eV inside the conduction band).", "Counting from the valence-band top, the study from r²SCAN's energies, in HSE06's gap of 2.0 eV, has (+2/+1) at 0.55 eV; (+1/0) at 1.05 eV; (0/−1) at 1.75 eV; (−1/−2) at 1.93 eV. That puts (+2/+1) 1.48 eV, (+1/0) 0.99 eV, (0/−1) 0.28 eV and (−1/−2) 0.11 eV below HSE06's conduction-band bottom.", "At a charge of +1, with one unpaired electron and 33% of the atoms' spin on five Cu and one Sb, it has 2 O at 2.21 Å, where Cu had 2 O at 1.84 Å. At a charge of 0, with two unpaired electrons and 37% of the atoms' spin on one Sb and six Cu, it has 2 O at 2.24 Å, where Cu had 2 O at 1.84 Å.", "At a charge of −2 it can rearrange, but the best such structure that was found misses being stable by 0.53 eV where it comes nearest: it has 2 O at 2.24 to 2.60 Å and 2 Cu at 2.55 to 2.59 Å, where Cu had 2 O at 1.84 Å, and lies 0.4 Å off the site, and one O atom has moved 1.2 Å away from the defect's site.", "The defect's own relaxation in DD-RSH-CAM gained 0.09 eV at +2, 0.13 eV at +1, 0.06 eV at 0, 0.75 eV at −1 and 0.43 eV at −2.", "The following capture's numbers are only for information, and aren't settled, since its level isn't. At a charge of 0 the defect can capture a hole from the valence-band top, which frees 1.61 eV. The atoms then move, by 2.0 amu^½ Å in mass-weighted distance, and give 0.24 eV to phonons, so the emission peaks at 1.37 eV. Of that relaxation, 0.10 eV is the correction for the cell's size, mostly for the ions' polarisation beyond it. The motion and its forces are only those within the cell. By the forces that set off that motion, the phonons' mean energy is 23 meV, and so the Huang–Rhys factor is 10. That makes the band 0.18 eV wide at half its height in the cold, and 0.27 eV at 300 K. The two states' parabolas cross 2.0 eV up, which is the classical barrier to capture without light. Any error in DD-RSH-CAM's gap passes into these energies."]}, "run_times": ["HSE06 single point, with a search for lower states, in our DFT code, 2 runs (54 atoms): 329 to 1,123 s each on 8 vCPUs (AMD EPYC, Intel Xeon).", "HSE06 relaxation, with a search for lower states, in our DFT code, 7 runs (54 atoms): 165 to 7,586 s each on 8 vCPUs (AMD EPYC, Intel Xeon).", "HSE06 band edges of the host in our DFT code (6 atoms): 7 s on 16 vCPUs (AMD EPYC).", "DD-RSH-CAM single point, with a search for lower states, in our DFT code, 2 runs (54 atoms): 1,979 to 2,139 s each on 8 vCPUs (AMD EPYC).", "DD-RSH-CAM relaxation, with a search for lower states, in our DFT code, 9 runs (54 atoms): 234 to 7,017 s each on 8 vCPUs (AMD EPYC, Intel Xeon).", "DD-RSH-CAM band edges of the host in our DFT code (6 atoms): 8 s on 16 vCPUs (AMD EPYC).", "HSE06 single point of a reference in our DFT code, 2 runs (1 to 2 atoms): 36 to 38 s each on 8 vCPUs (AMD EPYC).", "r²SCAN single point, with a search for lower states, in our DFT code, 6 runs (54 atoms): 105 to 418 s each on 8 vCPUs (AMD EPYC, Intel Xeon).", "r²SCAN single point of a reference in our DFT code, 2 runs (1 to 2 atoms): 4 to 5 s each on 8 vCPUs (AMD EPYC).", "G₀W₀ of the host in our DFT code (6 atoms): 28 s on 16 vCPUs (Intel Xeon).", "G₀W₀ of a doped supercell in our DFT code, 2 runs (54 atoms): 94 to 104 s each on 16 vCPUs (Intel Xeon)."]}